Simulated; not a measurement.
{"formula": "Ba2AlNpS6", "space_group": "Fm-3m", "property": "plasma frequency and Fermi velocity", "method": {"name": "r²SCAN", "program": "The DFT code and BoltzTraP2 26.3.1", "known_error": "In our tests on 28 metals, its plasma frequencies missed the measured ones by 13% in the median and were mostly too high, most of all in the magnets Fe and FeSn, at 1.7 and 2.6 times the measured."}, "notes": ["BoltzTraP2 interpolated the bands from 45 irreducible k-points. The sums over the Fermi surface are at 300 K, without spin–orbit coupling. The plasma frequency is Drude's, unscreened. All electrons are taken to have one mean free path λ, which isn't calculated. Correlations that make electrons heavier are left out.", "In reality an actinide's 5f bands are much changed by spin–orbit coupling and by correlation, which are left out, so these figures are only a rough guide wherever those bands reach the Fermi level.", "These are the figures of the magnetic order that is given, and can change much with that order.", "The remaining notes are on the crystal's structure and ground state.", "A partly filled 5f shell has several states in r²SCAN, and a calculation can end in one that is up to 0.1 eV per atom above the lowest, with another gap and another ranking of the magnetic orders.", "The ground state's moments on neptunium are the spins alone, without the orbital moments that spin–orbit coupling brings. The real moments on neptunium, and their order, may be quite different, or they may vanish.", "r²SCAN puts the filled 5f levels of neptunium too high and the empty ones too low, which can close a gap, and then makes its magnetic order unreliable.", "r²SCAN can give a metal moments that are too large, or that the real one lacks, and can choose the wrong order."], "values": {"plasma_frequency_eV": 1.39, "rms_fermi_velocity_1e5_m_per_s": 3.22, "resistivity_times_mean_free_path_1e-16_ohm_m2": 85.2, "spin_polarisation_of_current_percent": 100}, "structure": {"cell": {"a": 9.92}, "sites": [["Ba", "8c", 0.25, 0.25, 0.25], ["Al", "4a", 0, 0, 0], ["Np", "4b", 0.5, 0.5, 0.5], ["S", "24e", 0.2411, 0, 0]], "relaxed_in": "r²SCAN", "starting_structure": "a calculated one from the Alexandria database"}, "ground_state": {"method": "r²SCAN", "program": "dft", "energy_above_hull_meV_per_atom": 126, "magnetic_order": "ferromagnetic"}, "notes_on_the_results": {"notes": ["The mean plasma frequency is 1.39 eV for the majority spin and 0.00 eV for the minority spin, which add in squares. In these sums the two spins have 0.17 and 0.00 states per eV and atom. With one relaxation time, the current's spin polarisation is 100%, in favour of the majority spin."]}, "run_times": {"this_property": ["r²SCAN single point with band energies, 3 runs (10 atoms, 8×8×8 k-mesh, spin-polarised): from 13 s (bands at 20 k-points) to 37 s (bands at 320 k-points) on 16 vCPUs (Intel Xeon), summing to 66 s.", "BoltzTraP2, band interpolation and Boltzmann transport, 2 runs (10 atoms, 9 bands): 3 s (20 irreducible k-points) and 3 s (45 irreducible k-points) on 4 vCPUs (AMD EPYC).", "Together these used 18 vCPU-minutes."]}}